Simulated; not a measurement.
{"material": "amorphous SiO₂/largely crystalline HfO₂ with an oxide layer of 75% P and 25% Sr", "family": "dipole layers between amorphous silica and largely crystalline hafnia", "design": {"dopant": "Sr", "codopant": "P", "share": 75}, "added_cations_1e14_per_cm2": {"P": 5.44, "Sr": 1.81}, "method": "Learned potentials made this structure. NEP89 quenched the two films, and PET-MAD relaxed them, and then, with every mass set to 25 u, melted the middle of the stack at 5000 K, held it at 3200 K for 4.5 ps, cooled it to 1400 K in 9 ps and then to 100 K, and relaxed it. r²SCAN at 500 eV (PAW, Γ point, dipole correction) then relaxed it for up to 12 steps, towards 0.12 eV/Å. Atoms tagged 0 stayed where the potentials put them, and those tagged 2 moved as one body. The undoped stacks' and crystalline oxides' values were calculated beforehand in the DFT code, with the same PAW files. A threshold shift is the vacuum step of a blank, which is the same stack with a layer of HfO₂, less this stack's. In trials with P alone, no chain of bonds joined the silica to the hafnia in 3 of 16 cells. The shift of such a cell is that of two separate faces with the oxide between them, and not of a bonded gate stack.", "check_against_measurements": "This method missed its check: for six elements, differences between mean shifts were 0.32 V off, where 0.25 was allowed and predicting no change gives 0.44. That supports a large change's direction, and not its size. The other quantities are unchecked. No measured shift was compared for P. Measured with Sr alone, in other stacks: the most negative of five caps of unknown dose (Kirsch et al., Applied Physics Letters, 2008), whose shifts were 0.25 to 0.6 V in size (Sivasubramani et al., VLSI Symposium 2007).", "limits": "There is no silicon channel, gate metal or fixed charge, and the layer was put at the interface by hand. The potentials have no explicit long-range electrostatics. PET-MAD's energies favour large dipoles more than r²SCAN's do, so it probably exaggerates differences between layers. The slab's free faces can set its gap. The melt's height is fixed by an assumed volume for each oxide, which the added thickness mostly repeats.", "note": "This is one small glass. Its step scatters from glass to glass by 0.6 to 1.2 V, depending on the layer, so only the mean of many is a prediction. A state's shares are as the DFT code divides it among the atoms, and another division would give other shares.", "zero_of_the_shifts": "The blank only adds HfO₂ to HfO₂, which should shift nothing, yet its vacuum step lies 0.26 ± 0.05 V from that of the stack with no layer, for an unknown cause. So the zero of these shifts is unsure by about that much, and those from the blank were mostly more negative than the measured ones.", "threshold_shift_of_all_cells_V": {"mean": -0.526, "standard_error": 0.096, "cells": 126, "mean_from_the_stack_with_no_layer": -0.262}, "r2SCAN": {"vacuum_step_hafnia_less_silica_eV": -0.611, "slab_gap_eV": 4.088, "highest_filled_state_shares": {"O": 0.96, "Si": 0.01, "Hf": 0.03, "P": 0.0, "Sr": 0.0}, "lowest_empty_state_shares": {"O": 0.39, "Si": 0.0, "Hf": 0.6, "P": 0.0, "Sr": 0.0}, "threshold_shift_V": -1.007, "largest_force_left_eV_per_angstrom": 0.072, "dopants": {"P": {"effective_coordination_number": 3.9, "oxygen_bond_angstrom": 1.531, "share_of_its_oxygens_on_Si": 0.14, "share_of_its_oxygens_on_Hf": 0.57}, "Sr": {"effective_coordination_number": 6.16, "oxygen_bond_angstrom": 2.632, "share_of_its_oxygens_on_Si": 0.23, "share_of_its_oxygens_on_Hf": 0.77}}, "Si_O_Si_bridges": 45, "oxygens_on_one_Si": 6, "O_O_bonds": 0}, "structure_from_the_learned_potentials": {"cell_angstrom": [10.5, 10.5, 31.0], "elements": "O O O O O O Si Si O Si Si O Si Si O O O Si O O O O O Si O Si O O O O O O Si O O Si Si Si O Si O O O O Si O O O Si O O Si Si Si O Si O O O Si O Si O O O Si O O O Si O O O Hf O Hf O O Hf O O O O O Hf Hf O O O O O O Hf O Hf O O O O Hf O O O O O O Hf Hf Hf Hf O O Hf O O O Hf Hf O O O Hf O O O Hf Hf Hf O Hf O O O Hf Hf O O Hf O O O O O Hf P O O O P P P Sr O O O P O O O O O Sr O P O O O O O", "tags": "0100101101011100000011111000011001011101100101010000111000100011111111112112211222121222121121121111222111121211222221222121222221211211121121111111111111111111111111111", "positions_angstrom": [[6.141, 8.973, 7.788], [10.244, 3.719, 12.648], [9.391, 1.949, 9.548], [10.166, 5.298, 6.742], [0.828, 7.736, 10.349], [6.963, 2.756, 8.901], [8.338, 3.202, 9.644], [10.277, 10.38, 12.614], [1.742, 6.793, 5.97], [4.197, 8.701, 10.972], [8.683, 5.002, 7.349], [9.077, 0.317, 11.593], [8.617, 3.716, 12.665], [4.575, 8.591, 16.074], [5.403, 3.307, 6.943], [3.148, 7.397, 8.147], [1.824, 9.548, 8.472], [3.17, 6.574, 6.743], [3.683, 3.306, 8.921], [4.172, 9.455, 9.538], [5.416, 9.109, 11.942], [5.838, 5.215, 17.469], [8.909, 7.112, 11.438], [3.297, 3.343, 10.524], [4.197, 7.076, 10.75], [0.199, 6.823, 6.493], [8.494, 9.266, 7.064], [4.538, 7.1, 6.014], [6.724, 8.22, 5.493], [3.202, 1.749, 10.916], [1.342, 3.879, 16.126], [7.877, 6.436, 7.127], [0.592, 8.653, 9.058], [1.912, 4.002, 11.147], [10.077, 9.801, 9.542], [9.044, 0.42, 9.983], [10.474, 7.458, 11.688], [6.216, 9.051, 13.357], [7.638, 0.006, 9.303], [7.625, 6.512, 12.244], [5.295, 9.04, 14.678], [3.407, 5.007, 6.994], [8.854, 4.558, 8.922], [0.677, 6.158, 12.287], [5.357, 8.448, 6.432], [8.07, 5.189, 13.104], [4.016, 9.436, 6.774], [3.615, 0.777, 13.209], [8.147, 7.855, 6.282], [7.968, 3.675, 6.663], [6.979, 1.038, 6.955], [7.304, 10.127, 7.776], [2.685, 0.547, 11.897], [5.117, 5.734, 10.436], [8.081, 2.486, 13.566], [4.506, 4.257, 7.91], [0.11, 7.644, 7.895], [5.345, 5.358, 8.823], [7.089, 7.667, 13.256], [3.329, 9.028, 8.222], [9.567, 7.525, 5.515], [6.842, 2.643, 7.291], [8.034, 3.474, 11.184], [7.117, 10.397, 13.436], [2.878, 9.458, 11.588], [8.135, 0.957, 14.096], [4.435, 4.393, 11.104], [3.345, 7.571, 15.726], [6.536, 6.063, 11.132], [1.08, 4.609, 12.414], [0.048, 8.775, 12.653], [1.105, 0.708, 12.198], [10.404, 3.556, 25.505], [3.363, 9.075, 19.576], [10.416, 5.148, 21.893], [10.402, 10.246, 23.98], [5.152, 9.128, 23.692], [8.873, 2.646, 20.009], [5.268, 7.212, 21.431], [5.152, 6.406, 23.493], [5.153, 3.876, 23.683], [6.9, 3.557, 25.502], [3.364, 5.069, 21.86], [8.652, 9.131, 23.687], [3.982, 6.186, 17.234], [6.902, 4.995, 23.973], [10.405, 6.362, 25.445], [10.4, 1.113, 25.456], [6.947, 5.006, 21.876], [1.651, 9.126, 23.688], [1.421, 2.739, 20.086], [3.398, 10.389, 21.891], [1.651, 7.654, 25.077], [10.426, 0.446, 21.825], [4.601, 1.186, 17.505], [8.653, 3.881, 23.691], [8.801, 9.684, 17.005], [5.535, 7.674, 17.002], [9.01, 6.482, 19.255], [5.139, 0.766, 21.275], [5.16, 1.155, 23.496], [8.652, 6.408, 23.49], [3.399, 8.802, 25.507], [6.537, 2.306, 21.29], [3.016, 7.706, 21.113], [3.847, 2.413, 21.387], [5.205, 4.005, 21.096], [1.652, 2.407, 25.081], [8.698, 6.271, 21.375], [5.152, 7.655, 25.079], [10.338, 7.699, 21.447], [0.931, 5.963, 19.463], [10.404, 4.993, 23.973], [3.403, 6.36, 25.449], [1.657, 6.403, 23.491], [10.4, 8.803, 25.504], [3.402, 10.24, 23.978], [10.392, 9.392, 20.441], [6.902, 6.363, 25.448], [6.903, 8.804, 25.505], [8.653, 1.161, 23.496], [1.974, 1.367, 21.319], [1.654, 3.874, 23.687], [0.174, 8.286, 18.744], [3.404, 3.554, 25.504], [3.403, 4.992, 23.974], [8.651, 7.658, 25.075], [5.154, 2.409, 25.078], [3.405, 1.112, 25.448], [8.331, 1.186, 21.376], [1.648, 1.154, 23.498], [6.89, 10.388, 21.921], [7.246, 7.591, 21.235], [6.902, 10.246, 23.98], [1.747, 3.487, 18.242], [2.848, 2.02, 17.594], [4.357, 0.536, 19.422], [8.653, 2.408, 25.082], [3.008, 7.638, 18.329], [8.675, 10.238, 20.006], [6.907, 1.114, 25.456], [3.094, 4.839, 18.375], [4.017, 9.768, 17.083], [1.696, 6.178, 21.363], [6.137, 3.807, 17.868], [9.655, 0.362, 14.029], [5.197, 5.825, 20.142], [2.74, 2.619, 14.469], [3.195, 1.106, 14.674], [8.944, 2.938, 18.535], [2.425, 4.035, 15.105], [1.266, 8.72, 16.435], [1.668, 10.277, 19.94], [5.222, 8.855, 20.276], [2.08, 0.228, 15.128], [10.415, 6.734, 18.577], [1.951, 4.724, 13.79], [7.728, 3.822, 18.101], [4.491, 1.154, 15.422], [8.912, 1.574, 17.749], [5.474, 3.324, 19.16], [7.187, 8.381, 18.713], [5.842, 2.759, 16.835], [8.013, 0.444, 17.05], [10.151, 3.672, 18.097], [0.05, 6.491, 17.114], [6.691, 0.316, 17.788], [3.634, 4.77, 15.616], [7.746, 1.085, 15.668]]}, "structure_after_r2SCAN": {"cell_angstrom": [10.5, 10.5, 31.0], "elements": "O O O O O O Si Si O Si Si O Si Si O O O Si O O O O O Si O Si O O O O O O Si O O Si Si Si O Si O O O O Si O O O Si O O Si Si Si O Si O O O Si O Si O O O Si O O O Si O O O Hf O Hf O O Hf O O O O O Hf Hf O O O O O O Hf O Hf O O O O Hf O O O O O O Hf Hf Hf Hf O O Hf O O O Hf Hf O O O Hf O O O Hf Hf Hf O Hf O O O Hf Hf O O Hf O O O O O Hf P O O O P P P Sr O O O P O O O O O Sr O P O O O O O", "tags": "0100101101011100000011111000011001011101100101010000111000100011111111112112211222121222121121121111222111121211222221222121222221211211121121111111111111111111111111111", "positions_angstrom": [[6.141, 8.973, 7.788], [10.263, 3.743, 12.623], [9.391, 1.949, 9.548], [10.166, 5.298, 6.742], [0.867, 7.722, 10.331], [6.963, 2.756, 8.901], [8.338, 3.201, 9.655], [10.339, 10.371, 12.601], [1.742, 6.793, 5.97], [4.245, 8.702, 10.979], [8.683, 5.002, 7.349], [9.134, 0.328, 11.591], [8.639, 3.695, 12.684], [4.787, 8.476, 16.101], [5.403, 3.307, 6.943], [3.148, 7.397, 8.147], [1.824, 9.548, 8.472], [3.17, 6.574, 6.743], [3.683, 3.306, 8.921], [4.172, 9.455, 9.538], [5.475, 9.115, 11.935], [6.069, 5.059, 17.559], [9.009, 7.013, 11.432], [3.348, 3.334, 10.547], [4.25, 7.079, 10.745], [0.199, 6.823, 6.493], [8.494, 9.266, 7.064], [4.538, 7.1, 6.014], [6.724, 8.22, 5.493], [3.294, 1.752, 10.987], [1.529, 3.746, 16.226], [7.877, 6.436, 7.127], [0.592, 8.653, 9.058], [1.97, 3.985, 11.191], [10.077, 9.801, 9.542], [9.05, 0.421, 9.987], [10.555, 7.422, 11.694], [6.302, 9.041, 13.34], [7.638, 0.006, 9.303], [7.689, 6.481, 12.228], [5.426, 8.97, 14.682], [3.407, 5.007, 6.994], [8.854, 4.558, 8.922], [0.812, 6.163, 12.328], [5.357, 8.448, 6.432], [8.07, 5.16, 13.113], [4.016, 9.436, 6.774], [3.707, 0.679, 13.269], [8.147, 7.855, 6.282], [7.968, 3.675, 6.663], [6.979, 1.038, 6.955], [7.304, 10.127, 7.776], [2.767, 0.534, 11.953], [5.161, 5.734, 10.441], [8.149, 2.461, 13.611], [4.506, 4.257, 7.91], [0.11, 7.644, 7.895], [5.345, 5.358, 8.823], [7.191, 7.675, 13.202], [3.329, 9.028, 8.222], [9.567, 7.525, 5.515], [6.842, 2.643, 7.291], [8.042, 3.444, 11.201], [7.188, 10.397, 13.43], [2.929, 9.449, 11.604], [8.217, 0.925, 14.128], [4.491, 4.389, 11.1], [3.545, 7.466, 15.775], [6.594, 6.061, 11.106], [1.136, 4.59, 12.462], [0.092, 8.765, 12.618], [1.179, 0.7, 12.222], [10.732, 3.331, 25.588], [3.664, 8.882, 19.663], [10.731, 4.93, 21.974], [10.73, 10.021, 24.062], [5.481, 8.903, 23.775], [9.166, 2.398, 20.081], [5.556, 7.004, 21.512], [5.48, 6.181, 23.576], [5.481, 3.651, 23.766], [7.229, 3.332, 25.585], [3.687, 4.871, 21.945], [8.98, 8.906, 23.769], [4.222, 6.044, 17.235], [7.231, 4.77, 24.056], [10.733, 6.137, 25.527], [10.728, 0.888, 25.539], [7.301, 4.75, 21.959], [1.98, 8.901, 23.77], [1.739, 2.558, 20.184], [3.718, 10.157, 21.96], [1.98, 7.429, 25.159], [10.739, 0.216, 21.909], [4.831, 1.05, 17.586], [8.982, 3.656, 23.773], [9.047, 9.568, 17.003], [5.784, 7.544, 16.978], [9.304, 6.266, 19.346], [5.454, 0.549, 21.349], [5.488, 0.93, 23.578], [8.981, 6.183, 23.573], [3.728, 8.577, 25.59], [6.844, 2.077, 21.317], [3.326, 7.493, 21.173], [4.16, 2.193, 21.497], [5.519, 3.775, 21.196], [1.981, 2.182, 25.164], [8.987, 6.034, 21.465], [5.48, 7.43, 25.162], [10.68, 7.475, 21.527], [1.228, 5.75, 19.528], [10.733, 4.768, 24.056], [3.731, 6.134, 25.531], [1.985, 6.178, 23.573], [10.729, 8.578, 25.586], [3.731, 10.015, 24.061], [10.709, 9.172, 20.53], [7.23, 6.138, 25.53], [7.231, 8.579, 25.588], [8.982, 0.936, 23.578], [2.294, 1.158, 21.391], [1.983, 3.649, 23.769], [0.448, 8.078, 18.821], [3.732, 3.328, 25.586], [3.732, 4.767, 24.056], [8.98, 7.433, 25.158], [5.482, 2.184, 25.16], [3.733, 0.886, 25.531], [8.647, 0.945, 21.454], [1.977, 0.929, 23.581], [7.206, 10.166, 22.0], [7.544, 7.355, 21.328], [7.231, 10.021, 24.063], [1.988, 3.358, 18.336], [3.086, 1.889, 17.7], [4.628, 0.346, 19.495], [8.981, 2.183, 25.165], [3.301, 7.472, 18.381], [8.994, 10.008, 20.076], [7.235, 0.889, 25.538], [3.367, 4.682, 18.368], [4.26, 9.649, 17.121], [1.994, 5.969, 21.452], [6.357, 3.648, 17.965], [9.737, 0.344, 14.021], [5.536, 5.598, 20.248], [2.874, 2.535, 14.494], [3.337, 1.028, 14.748], [9.175, 2.768, 18.625], [2.546, 3.934, 15.147], [1.486, 8.592, 16.528], [1.966, 10.07, 20.015], [5.537, 8.626, 20.311], [2.231, 0.157, 15.232], [10.699, 6.524, 18.658], [1.96, 4.614, 13.866], [7.937, 3.668, 18.285], [4.641, 1.094, 15.477], [9.114, 1.459, 17.756], [5.653, 3.122, 19.22], [7.481, 8.168, 18.756], [6.102, 2.615, 16.904], [8.225, 0.306, 17.082], [10.377, 3.519, 18.205], [0.317, 6.294, 17.192], [6.931, 0.14, 17.855], [3.77, 4.698, 15.579], [7.886, 0.95, 15.714]]}, "run_times": ["melt and quench of 2 cells with the learned potential PET-MAD, 64 runs (169 atoms): 3,320 to 8,867 s each on 4 vCPUs (AMD EPYC).", "r²SCAN relaxation, 127 runs (169 atoms): 142 to 1,340 s each on 16 vCPUs (AMD EPYC, Intel Xeon).", "HSE06 single point, 4 runs (169 atoms): 420 to 1,516 s each on 16 vCPUs (AMD EPYC, Intel Xeon)."]}